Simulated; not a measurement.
{"material": "amorphous Hf₀.₆Ti₀.₄O₁.₄₅N₀.₃₆ on GaN", "family": "amorphous insulators on GaN and silicon carbide", "design": {"channel": "GaN", "host": "Hf", "guest": "Ti", "share": 0.4, "nitrogen": 0.2}, "what": "one periodic stack of amorphous Hf₀.₆Ti₀.₄O₁.₄₅N₀.₃₆ and GaN(0001), with two interfaces", "formula": "Ga120Hf24Ti16H18N136O65", "method": "Quenched from the melt with the learned potential PET-MAD, and partly relaxed in r²SCAN with the channel's inner planes held. The barriers use this stack's line-up, HSE06 edges for the channel, and dielectric-dependent PBE0 edges for the vibrating glass. The channel is two mirrored halves, whose backs are capped with hydrogen and face each other across a gap.", "check_against_measurements": {"summary": "Barriers for holes were compared with 18 photoemission values from three groups, mostly of simple oxides on GaN. A change of insulator within one group's values was 0.63 eV off, against 1.03 eV for predicting no change, but among the metal oxides alone it was hardly better than predicting no change. Barriers for electrons failed the same check (1.6 eV off, no better than no change), and oxynitrides, the interface's own dipole and the other properties are unchecked.", "properties": {"barrier for holes": {"bar": "missed, with an error in a change of 0.63 eV, where 0.5 was allowed and predicting no change gives 1.03", "least_change_taken_as_resolved": "0.65 eV"}}, "failed": {"barrier for electrons": "an error in a change of 1.63 eV, against a bar of 0.50 and 1.60 for predicting no change"}}, "known_limit": "Against 12 measured cases on GaN and SiC, ten of this method's conduction edges were within about 0.8 eV, as often high as low. MgO's was about 3 eV too low, and that of an oxide of Al and Ti 1.5 eV too high. So a change in the barrier for electrons between insulators was no better than predicting none.", "caveats": ["By our own rule, a cell is partly crystallised if its cations' strongest Bragg peak is over half a perfect crystal's. Glassy ones have 0.15 to 0.4 of it, and some lie between.", "The hybrid's gaps of these glasses can miss those of real films by about 2 eV either way. Silica's is 9.9 eV against a measured 8.9 (Afanas'ev and Stesmans, 2000), and MgO's barriers on GaN are 2.3 eV for holes and 0.1 for electrons, against a measured 1.2 and 2.8 (Supardan and colleagues, 2019)."], "against_photoemission": "This very pair wasn't compared. In the check's HfO₂ on GaN, the barrier for holes is 0.31 eV above the median of 2 series of measurements (whose values span 1.3 eV). Nitrogen moves the valence edge, and this design may miss by another amount.", "quench_ps": 13.8, "partly_crystallised": false, "strongest_bragg_peak_of_the_cations": 0.264, "barriers_ev": {"electrons": 0.955, "holes": -0.082}, "r2scan_gap_at_one_k_point_ev": 2.13, "largest_force_left_ev_angstrom": 0.062, "structure_from_learned_potential": {"lattice_angstrom": [[9.567, 5.524, 0.0], [-9.567, 5.524, 0.0], [0.0, 0.0, 45.133]], "sites_fractional": [["Ga", 0.0031, 0.499, 0.6194], ["Ga", 0.1692, 0.8336, 0.6233], ["Ga", 0.9989, 0.9956, 0.6219], ["Ga", 0.1699, 0.3336, 0.6204], ["Ga", 0.3363, 0.6678, 0.6226], ["Ga", 0.3334, 0.1631, 0.6195], ["Ga", 0.5014, 0.5014, 0.6202], ["Ga", 0.6666, 0.8316, 0.6201], ["Ga", 0.5008, 0.9968, 0.623], ["Ga", 0.6713, 0.3347, 0.6193], ["Ga", 0.8374, 0.6624, 0.62], ["Ga", 0.8372, 0.1656, 0.6228], ["N", 0.1705, 0.6678, 0.6081], ["N", 0.3371, 0.9985, 0.6073], ["N", 0.1657, 0.1635, 0.6073], ["N", 0.3348, 0.5014, 0.6068], ["N", 0.5013, 0.8331, 0.6075], ["N", 0.5008, 0.3327, 0.607], ["N", 0.6701, 0.6657, 0.6071], ["N", 0.8339, 0.999, 0.6074], ["N", 0.6683, 0.1638, 0.6088], ["N", 0.8368, 0.4991, 0.6055], ["N", 0.0031, 0.8316, 0.6073], ["N", 0.0019, 0.3309, 0.6074], ["Ga", 0.1678, 0.6676, 0.5645], ["Ga", 0.3339, 0.9992, 0.5642], ["Ga", 0.1661, 0.166, 0.5639], ["Ga", 0.3334, 0.5006, 0.5638], ["Ga", 0.4998, 0.8333, 0.5642], ["Ga", 0.4999, 0.3333, 0.5637], ["Ga", 0.6673, 0.6666, 0.5637], ["Ga", 0.8337, 0.0002, 0.5642], ["Ga", 0.6667, 0.1654, 0.5646], ["Ga", 0.8339, 0.5003, 0.5629], ["Ga", 0.0011, 0.8335, 0.5642], ["Ga", 0.9999, 0.3325, 0.564], ["N", 0.0, 0.5, 0.5499], ["N", 0.1667, 0.8333, 0.5499], ["N", 0.0, 0.0, 0.5499], ["N", 0.1667, 0.3333, 0.5499], ["N", 0.3333, 0.6667, 0.5499], ["N", 0.3333, 0.1667, 0.5499], ["N", 0.5, 0.5, 0.5499], ["N", 0.6667, 0.8333, 0.5499], ["N", 0.5, 0.0, 0.5499], ["N", 0.6667, 0.3333, 0.5499], ["N", 0.8333, 0.6667, 0.5499], ["N", 0.8333, 0.1667, 0.5499], ["Ga", 0.0, 0.5, 0.5066], ["Ga", 0.1667, 0.8333, 0.5066], ["Ga", 0.0, 0.0, 0.5066], ["Ga", 0.1667, 0.3333, 0.5066], ["Ga", 0.3333, 0.6667, 0.5066], ["Ga", 0.3333, 0.1667, 0.5066], ["Ga", 0.5, 0.5, 0.5066], ["Ga", 0.6667, 0.8333, 0.5066], ["Ga", 0.5, 0.0, 0.5066], ["Ga", 0.6667, 0.3333, 0.5066], ["Ga", 0.8333, 0.6667, 0.5066], ["Ga", 0.8333, 0.1667, 0.5066], ["N", 0.1667, 0.6667, 0.4924], ["N", 0.3333, 1.0, 0.4924], ["N", 0.1667, 0.1667, 0.4924], ["N", 0.3333, 0.5, 0.4924], ["N", 0.5, 0.8333, 0.4924], ["N", 0.5, 0.3333, 0.4924], ["N", 0.6667, 0.6667, 0.4924], ["N", 0.8333, 1.0, 0.4924], ["N", 0.6667, 0.1667, 0.4924], ["N", 0.8333, 0.5, 0.4924], ["N", 0.0, 0.8333, 0.4924], ["N", 1.0, 0.3333, 0.4924], ["Ga", 0.1667, 0.6667, 0.449], ["Ga", 0.3333, 1.0, 0.449], ["Ga", 0.1667, 0.1667, 0.449], ["Ga", 0.3333, 0.5, 0.449], ["Ga", 0.5, 0.8333, 0.449], ["Ga", 0.5, 0.3333, 0.449], ["Ga", 0.6667, 0.6667, 0.449], ["Ga", 0.8333, 1.0, 0.449], ["Ga", 0.6667, 0.1667, 0.449], ["Ga", 0.8333, 0.5, 0.449], ["Ga", 0.0, 0.8333, 0.449], ["Ga", 1.0, 0.3333, 0.449], ["N", 0.0, 0.5, 0.4348], ["N", 0.1667, 0.8333, 0.4348], ["N", 0.0, 0.0, 0.4348], ["N", 0.1667, 0.3333, 0.4348], ["N", 0.3333, 0.6667, 0.4348], ["N", 0.3333, 0.1667, 0.4348], ["N", 0.5, 0.5, 0.4348], ["N", 0.6667, 0.8333, 0.4348], ["N", 0.5, 0.0, 0.4348], ["N", 0.6667, 0.3333, 0.4348], ["N", 0.8333, 0.6667, 0.4348], ["N", 0.8333, 0.1667, 0.4348], ["Ga", 0.0, 0.5, 0.3915], ["Ga", 0.1667, 0.8333, 0.3915], ["Ga", 0.0, 0.0, 0.3915], ["Ga", 0.1667, 0.3333, 0.3915], ["Ga", 0.3333, 0.6667, 0.3915], ["Ga", 0.3333, 0.1667, 0.3915], ["Ga", 0.5, 0.5, 0.3915], ["Ga", 0.6667, 0.8333, 0.3915], ["Ga", 0.5, 0.0, 0.3915], ["Ga", 0.6667, 0.3333, 0.3915], ["Ga", 0.8333, 0.6667, 0.3915], ["Ga", 0.8333, 0.1667, 0.3915], ["N", 0.1667, 0.6667, 0.3773], ["N", 0.3333, 1.0, 0.3773], ["N", 0.1667, 0.1667, 0.3773], ["N", 0.3333, 0.5, 0.3773], ["N", 0.5, 0.8333, 0.3773], ["N", 0.5, 0.3333, 0.3773], ["N", 0.6667, 0.6667, 0.3773], ["N", 0.8333, 1.0, 0.3773], ["N", 0.6667, 0.1667, 0.3773], ["N", 0.8333, 0.5, 0.3773], ["N", 0.0, 0.8333, 0.3773], ["N", 1.0, 0.3333, 0.3773], ["H", 0.3333, 1.0, 0.3547], ["H", 0.1667, 0.1667, 0.3547], ["H", 0.3333, 0.5, 0.3547], ["H", 0.5, 0.8333, 0.3547], ["H", 0.6667, 0.6667, 0.3547], ["H", 0.6667, 0.1667, 0.3547], ["H", 0.8333, 0.5, 0.3547], ["H", 0.0, 0.8333, 0.3547], ["H", 1.0, 0.3333, 0.3547], ["Ga", 0.0014, 0.5043, 0.001], ["Ga", 0.1691, 0.8405, 0.9995], ["Ga", 0.9943, 0.0007, 0.9997], ["Ga", 0.1664, 0.3352, 0.0006], ["Ga", 0.3336, 0.6697, 0.0009], ["Ga", 0.3316, 0.1684, 0.999], ["Ga", 0.4946, 0.4969, 0.9995], ["Ga", 0.6639, 0.8371, 0.0006], ["Ga", 0.4967, 0.0037, 0.0021], ["Ga", 0.6623, 0.3328, 0.9991], ["Ga", 0.8343, 0.669, 0.0016], ["Ga", 0.8315, 0.172, 0.0015], ["N", 0.1664, 0.6708, 0.0144], ["N", 0.3301, 0.0047, 0.0153], ["N", 0.1642, 0.167, 0.0135], ["N", 0.333, 0.5025, 0.0144], ["N", 0.4976, 0.8361, 0.0148], ["N", 0.4986, 0.3341, 0.0139], ["N", 0.6644, 0.6663, 0.0136], ["N", 0.8294, 0.0036, 0.0148], ["N", 0.6649, 0.1701, 0.0147], ["N", 0.8307, 0.4992, 0.0136], ["N", 0.9998, 0.8364, 0.014], ["N", 0.0011, 0.3376, 0.0146], ["Ga", 0.1669, 0.6676, 0.0576], ["Ga", 0.3325, 0.0007, 0.0579], ["Ga", 0.1667, 0.1664, 0.0571], ["Ga", 0.3337, 0.5004, 0.0576], ["Ga", 0.4998, 0.8336, 0.0579], ["Ga", 0.4998, 0.3332, 0.0573], ["Ga", 0.666, 0.6663, 0.0573], ["Ga", 0.833, 0.0003, 0.0577], ["Ga", 0.6666, 0.1673, 0.0579], ["Ga", 0.8326, 0.4993, 0.0575], ["Ga", 0.0007, 0.8342, 0.0574], ["Ga", 0.0006, 0.334, 0.0578], ["N", 0.0, 0.5, 0.0717], ["N", 0.1667, 0.8333, 0.0717], ["N", 0.0, 0.0, 0.0717], ["N", 0.1667, 0.3333, 0.0717], ["N", 0.3333, 0.6667, 0.0717], ["N", 0.3333, 0.1667, 0.0717], ["N", 0.5, 0.5, 0.0717], ["N", 0.6667, 0.8333, 0.0717], ["N", 0.5, 0.0, 0.0717], ["N", 0.6667, 0.3333, 0.0717], ["N", 0.8333, 0.6667, 0.0717], ["N", 0.8333, 0.1667, 0.0717], ["Ga", 0.0, 0.5, 0.1151], ["Ga", 0.1667, 0.8333, 0.1151], ["Ga", 0.0, 0.0, 0.1151], ["Ga", 0.1667, 0.3333, 0.1151], ["Ga", 0.3333, 0.6667, 0.1151], ["Ga", 0.3333, 0.1667, 0.1151], ["Ga", 0.5, 0.5, 0.1151], ["Ga", 0.6667, 0.8333, 0.1151], ["Ga", 0.5, 0.0, 0.1151], ["Ga", 0.6667, 0.3333, 0.1151], ["Ga", 0.8333, 0.6667, 0.1151], ["Ga", 0.8333, 0.1667, 0.1151], ["N", 0.1667, 0.6667, 0.1293], ["N", 0.3333, 1.0, 0.1293], ["N", 0.1667, 0.1667, 0.1293], ["N", 0.3333, 0.5, 0.1293], ["N", 0.5, 0.8333, 0.1293], ["N", 0.5, 0.3333, 0.1293], ["N", 0.6667, 0.6667, 0.1293], ["N", 0.8333, 1.0, 0.1293], ["N", 0.6667, 0.1667, 0.1293], ["N", 0.8333, 0.5, 0.1293], ["N", 0.0, 0.8333, 0.1293], ["N", 1.0, 0.3333, 0.1293], ["Ga", 0.1667, 0.6667, 0.1726], ["Ga", 0.3333, 1.0, 0.1726], ["Ga", 0.1667, 0.1667, 0.1726], ["Ga", 0.3333, 0.5, 0.1726], ["Ga", 0.5, 0.8333, 0.1726], ["Ga", 0.5, 0.3333, 0.1726], ["Ga", 0.6667, 0.6667, 0.1726], ["Ga", 0.8333, 1.0, 0.1726], ["Ga", 0.6667, 0.1667, 0.1726], ["Ga", 0.8333, 0.5, 0.1726], ["Ga", 0.0, 0.8333, 0.1726], ["Ga", 1.0, 0.3333, 0.1726], ["N", 0.0, 0.5, 0.1868], ["N", 0.1667, 0.8333, 0.1868], ["N", 0.0, 0.0, 0.1868], ["N", 0.1667, 0.3333, 0.1868], ["N", 0.3333, 0.6667, 0.1868], ["N", 0.3333, 0.1667, 0.1868], ["N", 0.5, 0.5, 0.1868], ["N", 0.6667, 0.8333, 0.1868], ["N", 0.5, 0.0, 0.1868], ["N", 0.6667, 0.3333, 0.1868], ["N", 0.8333, 0.6667, 0.1868], ["N", 0.8333, 0.1667, 0.1868], ["Ga", 0.0, 0.5, 0.2302], ["Ga", 0.1667, 0.8333, 0.2302], ["Ga", 0.0, 0.0, 0.2302], ["Ga", 0.1667, 0.3333, 0.2302], ["Ga", 0.3333, 0.6667, 0.2302], ["Ga", 0.3333, 0.1667, 0.2302], ["Ga", 0.5, 0.5, 0.2302], ["Ga", 0.6667, 0.8333, 0.2302], ["Ga", 0.5, 0.0, 0.2302], ["Ga", 0.6667, 0.3333, 0.2302], ["Ga", 0.8333, 0.6667, 0.2302], ["Ga", 0.8333, 0.1667, 0.2302], ["N", 0.1667, 0.6667, 0.2444], ["N", 0.3333, 1.0, 0.2444], ["N", 0.1667, 0.1667, 0.2444], ["N", 0.3333, 0.5, 0.2444], ["N", 0.5, 0.8333, 0.2444], ["N", 0.5, 0.3333, 0.2444], ["N", 0.6667, 0.6667, 0.2444], ["N", 0.8333, 1.0, 0.2444], ["N", 0.6667, 0.1667, 0.2444], ["N", 0.8333, 0.5, 0.2444], ["N", 0.0, 0.8333, 0.2444], ["N", 1.0, 0.3333, 0.2444], ["H", 0.3333, 1.0, 0.267], ["H", 0.1667, 0.1667, 0.267], ["H", 0.3333, 0.5, 0.267], ["H", 0.5, 0.8333, 0.267], ["H", 0.6667, 0.6667, 0.267], ["H", 0.6667, 0.1667, 0.267], ["H", 0.8333, 0.5, 0.267], ["H", 0.0, 0.8333, 0.267], ["H", 1.0, 0.3333, 0.267], ["Ti", 0.83, 0.8153, 0.6764], ["N", 0.8691, 0.6567, 0.8439], ["O", 0.1739, 0.6744, 0.9144], ["O", 0.8067, 0.7788, 0.7155], ["Ti", 0.5396, 0.854, 0.6897], ["O", 0.8968, 0.9751, 0.7583], ["O", 0.6693, 0.6635, 0.763], ["O", 0.8439, 0.2059, 0.9605], ["O", 0.326, 0.6727, 0.9591], ["O", 0.974, 0.7488, 0.7582], ["O", 0.1989, 0.4664, 0.8505], ["Hf", 0.5075, 0.3353, 0.6827], ["N", 0.1038, 0.1665, 0.9117], ["N", 0.3644, 0.2077, 0.9014], ["Ti", 0.111, 0.3022, 0.8781], ["O", 0.9963, 0.3373, 0.9124], ["Hf", 0.662, 0.2987, 0.7377], ["O", 0.192, 0.3364, 0.6616], ["Hf", 0.3325, 0.9733, 0.6922], ["O", 0.935, 0.2786, 0.7494], ["O", 0.3618, 0.6668, 0.6632], ["O", 0.2116, 0.4847, 0.7232], ["O", 0.3907, 0.6952, 0.8285], ["Hf", 0.5751, 0.8783, 0.8186], ["O", 0.6841, 0.6625, 0.9005], ["Hf", 0.6588, 0.663, 0.9429], ["O", 0.4896, 0.4915, 0.6616], ["O", 0.6025, 0.1293, 0.764], ["O", 0.1841, 0.1918, 0.7587], ["O", 0.6593, 0.3163, 0.957], ["Hf", 0.5422, 0.2177, 0.8039], ["O", 0.6197, 0.7393, 0.8443], ["Hf", 0.8188, 0.4884, 0.8138], ["O", 0.3515, 0.1659, 0.8193], ["Ti", 0.9885, 0.6321, 0.8669], ["Hf", 0.7839, 0.7573, 0.8645], ["O", 0.1796, 0.3513, 0.9596], ["O", 0.1938, 0.032, 0.7145], ["N", 0.48, 0.1755, 0.712], ["Hf", 0.19, 0.5745, 0.8152], ["O", 0.668, 0.8199, 0.662], ["N", 0.3466, 0.3294, 0.71], ["O", 0.4998, 0.2956, 0.7638], ["Hf", 0.9155, 0.1088, 0.9337], ["O", 0.6239, 0.4201, 0.8122], ["O", 0.8529, 0.1662, 0.6636], ["Ti", 0.9038, 0.29, 0.7892], ["N", 0.0704, 0.9674, 0.8064], ["O", 0.2584, 0.493, 0.7776], ["N", 0.696, 0.9806, 0.7114], ["Hf", 0.1498, 0.1519, 0.6851], ["O", 0.7476, 0.9922, 0.9103], ["Hf", 0.0107, 0.7002, 0.9343], ["O", 0.4959, 0.4943, 0.9579], ["O", 0.9345, 0.2092, 0.8579], ["Ti", 0.2856, 0.287, 0.928], ["O", 0.563, 0.2331, 0.8537], ["Ti", 0.3518, 0.2051, 0.7384], ["Ti", 0.0096, 0.6012, 0.7561], ["Hf", 0.4139, 0.5842, 0.8646], ["O", 0.6219, 0.0077, 0.8571], ["O", 0.9046, 0.4475, 0.8543], ["O", 0.4905, 0.6868, 0.7145], ["O", 0.8891, 0.5312, 0.9069], ["Ti", 0.3244, 0.8324, 0.9394], ["O", 0.2166, 0.711, 0.7694], ["Hf", 0.9832, 0.0784, 0.8248], ["O", 0.8413, 0.661, 0.6622], ["O", 0.287, 0.0004, 0.7661], ["N", 0.9987, 0.4844, 0.7927], ["N", 0.4294, 0.9644, 0.9093], ["Hf", 0.753, 0.2271, 0.8593], ["O", 0.3359, 0.163, 0.6614], ["Hf", 0.8334, 0.3593, 0.9323], ["O", 0.797, 0.3077, 0.7053], ["Ti", 0.1278, 0.321, 0.7519], ["O", 0.8348, 0.6686, 0.959], ["O", 0.3491, 0.1908, 0.958], ["O", 0.1966, 0.8565, 0.663], ["O", 0.4738, 0.742, 0.8943], ["O", 0.0442, 0.253, 0.7978], ["Hf", 0.1848, 0.5056, 0.9329], ["O", 0.6755, 0.4721, 0.7122], ["Hf", 0.3367, 0.5015, 0.6874], ["O", 0.3834, 0.8553, 0.7189], ["Hf", 0.488, 0.1543, 0.9305], ["N", 0.2842, 0.4423, 0.9033], ["O", 0.9384, 0.9561, 0.864], ["Hf", 0.3487, 0.6598, 0.7495], ["N", 0.7516, 0.2618, 0.8138], ["Ti", 0.7732, 0.6182, 0.7422], ["O", 0.1676, 0.1917, 0.8559], ["O", 0.9807, 0.4919, 0.6599], ["Hf", 0.1252, 0.0199, 0.8862], ["Hf", 0.0712, 0.9669, 0.7623], ["O", 0.4923, 0.9714, 0.6651], ["O", 0.1419, 0.7137, 0.8365], ["Hf", 0.7041, 0.8545, 0.7467], ["Ti", 0.438, 0.9547, 0.7672], ["O", 0.6855, 0.2239, 0.904], ["O", 0.0009, 0.5142, 0.9589], ["N", 0.4424, 0.9719, 0.8079], ["N", 0.5256, 0.8289, 0.7712], ["N", 0.8023, 0.483, 0.7638], ["Ti", 0.8572, 0.4898, 0.6836], ["O", 0.9595, 0.9991, 0.9601], ["O", 0.6815, 0.3667, 0.6596], ["N", 0.1798, 0.8459, 0.9574], ["O", 0.015, 0.8047, 0.8968], ["N", 0.9865, 0.9803, 0.6641], ["Ti", 0.4067, 0.2505, 0.8587], ["Ti", 0.5692, 0.9301, 0.8952], ["O", 0.2534, 0.9924, 0.8613], ["O", 0.6509, 0.8172, 0.9604], ["O", 0.9719, 0.5844, 0.7161], ["O", 0.4729, 0.006, 0.9621], ["Ti", 0.8517, 0.1688, 0.7024], ["Hf", 0.2401, 0.9459, 0.8195], ["O", 0.7842, 0.9874, 0.812], ["O", 0.4568, 0.4322, 0.8573], ["O", 0.0353, 0.1986, 0.7119]]}, "structure_after_r2scan": {"lattice_angstrom": [[9.567, 5.524, 0.0], [-9.567, 5.524, 0.0], [0.0, 0.0, 45.133]], "sites_fractional": [["Ga", 0.0019, 0.4987, 0.6201], ["Ga", 0.1685, 0.8336, 0.623], ["Ga", 0.9968, 0.9938, 0.6215], ["Ga", 0.1694, 0.3334, 0.62], ["Ga", 0.337, 0.6696, 0.6217], ["Ga", 0.334, 0.1637, 0.6195], ["Ga", 0.5015, 0.5014, 0.6201], ["Ga", 0.6668, 0.8318, 0.6206], ["Ga", 0.5014, 0.9981, 0.6223], ["Ga", 0.6699, 0.3343, 0.6197], ["Ga", 0.8363, 0.6622, 0.6204], ["Ga", 0.8356, 0.1651, 0.6217], ["N", 0.1692, 0.667, 0.608], ["N", 0.3368, 0.9989, 0.6071], ["N", 0.1654, 0.163, 0.6073], ["N", 0.335, 0.5017, 0.6066], ["N", 0.5026, 0.8344, 0.607], ["N", 0.5007, 0.333, 0.6068], ["N", 0.6697, 0.6658, 0.607], ["N", 0.833, 0.9986, 0.6068], ["N", 0.668, 0.1653, 0.6081], ["N", 0.8358, 0.4987, 0.6058], ["N", 0.0019, 0.8302, 0.607], ["N", 0.0017, 0.3316, 0.6072], ["Ga", 0.1674, 0.6674, 0.5646], ["Ga", 0.3338, 0.9993, 0.5642], ["Ga", 0.166, 0.1658, 0.564], ["Ga", 0.3335, 0.5007, 0.5638], ["Ga", 0.5003, 0.8337, 0.5641], ["Ga", 0.5, 0.3334, 0.5637], ["Ga", 0.6674, 0.6668, 0.5639], ["Ga", 0.8334, 1.0, 0.5641], ["Ga", 0.6665, 0.1658, 0.5645], ["Ga", 0.8338, 0.5003, 0.5633], ["Ga", 0.0008, 0.8331, 0.5642], ["Ga", 0.9999, 0.3329, 0.564], ["N", 0.0, 0.5, 0.5499], ["N", 0.1667, 0.8333, 0.5499], ["N", 0.0, 0.0, 0.5499], ["N", 0.1667, 0.3333, 0.5499], ["N", 0.3333, 0.6667, 0.5499], ["N", 0.3333, 0.1667, 0.5499], ["N", 0.5, 0.5, 0.5499], ["N", 0.6667, 0.8333, 0.5499], ["N", 0.5, 0.0, 0.5499], ["N", 0.6667, 0.3333, 0.5499], ["N", 0.8333, 0.6667, 0.5499], ["N", 0.8333, 0.1667, 0.5499], ["Ga", 0.0, 0.5, 0.5066], ["Ga", 0.1667, 0.8333, 0.5066], ["Ga", 0.0, 0.0, 0.5066], ["Ga", 0.1667, 0.3333, 0.5066], ["Ga", 0.3333, 0.6667, 0.5066], ["Ga", 0.3333, 0.1667, 0.5066], ["Ga", 0.5, 0.5, 0.5066], ["Ga", 0.6667, 0.8333, 0.5066], ["Ga", 0.5, 0.0, 0.5066], ["Ga", 0.6667, 0.3333, 0.5066], ["Ga", 0.8333, 0.6667, 0.5066], ["Ga", 0.8333, 0.1667, 0.5066], ["N", 0.1667, 0.6667, 0.4924], ["N", 0.3333, 1.0, 0.4924], ["N", 0.1667, 0.1667, 0.4924], ["N", 0.3333, 0.5, 0.4924], ["N", 0.5, 0.8333, 0.4924], ["N", 0.5, 0.3333, 0.4924], ["N", 0.6667, 0.6667, 0.4924], ["N", 0.8333, 1.0, 0.4924], ["N", 0.6667, 0.1667, 0.4924], ["N", 0.8333, 0.5, 0.4924], ["N", 0.0, 0.8333, 0.4924], ["N", 1.0, 0.3333, 0.4924], ["Ga", 0.1667, 0.6667, 0.449], ["Ga", 0.3333, 1.0, 0.449], ["Ga", 0.1667, 0.1667, 0.449], ["Ga", 0.3333, 0.5, 0.449], ["Ga", 0.5, 0.8333, 0.449], ["Ga", 0.5, 0.3333, 0.449], ["Ga", 0.6667, 0.6667, 0.449], ["Ga", 0.8333, 1.0, 0.449], ["Ga", 0.6667, 0.1667, 0.449], ["Ga", 0.8333, 0.5, 0.449], ["Ga", 0.0, 0.8333, 0.449], ["Ga", 1.0, 0.3333, 0.449], ["N", 0.0, 0.5, 0.4348], ["N", 0.1667, 0.8333, 0.4348], ["N", 0.0, 0.0, 0.4348], ["N", 0.1667, 0.3333, 0.4348], ["N", 0.3333, 0.6667, 0.4348], ["N", 0.3333, 0.1667, 0.4348], ["N", 0.5, 0.5, 0.4348], ["N", 0.6667, 0.8333, 0.4348], ["N", 0.5, 0.0, 0.4348], ["N", 0.6667, 0.3333, 0.4348], ["N", 0.8333, 0.6667, 0.4348], ["N", 0.8333, 0.1667, 0.4348], ["Ga", 0.0, 0.5, 0.3915], ["Ga", 0.1667, 0.8333, 0.3915], ["Ga", 0.0, 0.0, 0.3915], ["Ga", 0.1667, 0.3333, 0.3915], ["Ga", 0.3333, 0.6667, 0.3915], ["Ga", 0.3333, 0.1667, 0.3915], ["Ga", 0.5, 0.5, 0.3915], ["Ga", 0.6667, 0.8333, 0.3915], ["Ga", 0.5, 0.0, 0.3915], ["Ga", 0.6667, 0.3333, 0.3915], ["Ga", 0.8333, 0.6667, 0.3915], ["Ga", 0.8333, 0.1667, 0.3915], ["N", 0.1667, 0.6667, 0.3773], ["N", 0.3333, 1.0, 0.3773], ["N", 0.1667, 0.1667, 0.3773], ["N", 0.3333, 0.5, 0.3773], ["N", 0.5, 0.8333, 0.3773], ["N", 0.5, 0.3333, 0.3773], ["N", 0.6667, 0.6667, 0.3773], ["N", 0.8333, 1.0, 0.3773], ["N", 0.6667, 0.1667, 0.3773], ["N", 0.8333, 0.5, 0.3773], ["N", 0.0, 0.8333, 0.3773], ["N", 1.0, 0.3333, 0.3773], ["H", 0.3333, 1.0, 0.3547], ["H", 0.1667, 0.1667, 0.3547], ["H", 0.3333, 0.5, 0.3547], ["H", 0.5, 0.8333, 0.3547], ["H", 0.6667, 0.6667, 0.3547], ["H", 0.6667, 0.1667, 0.3547], ["H", 0.8333, 0.5, 0.3547], ["H", 0.0, 0.8333, 0.3547], ["H", 1.0, 0.3333, 0.3547], ["Ga", 1.0, 0.5023, 0.0015], ["Ga", 0.169, 0.8392, 0.0002], ["Ga", 0.9935, 0.999, 0.0], ["Ga", 0.167, 0.3339, 0.0017], ["Ga", 0.3337, 0.6678, 0.0017], ["Ga", 0.3322, 0.1675, 0.9998], ["Ga", 0.4972, 0.4982, 0.999], ["Ga", 0.664, 0.8355, 0.0006], ["Ga", 0.4966, 0.002, 0.0023], ["Ga", 0.6618, 0.3314, 0.999], ["Ga", 0.8327, 0.6684, 0.0012], ["Ga", 0.8308, 0.1699, 0.0016], ["N", 0.166, 0.6688, 0.0149], ["N", 0.3308, 0.0036, 0.0157], ["N", 0.1638, 0.1648, 0.014], ["N", 0.3348, 0.5016, 0.0148], ["N", 0.4983, 0.835, 0.015], ["N", 0.4994, 0.3346, 0.0141], ["N", 0.665, 0.6664, 0.0141], ["N", 0.829, 0.0025, 0.0151], ["N", 0.6647, 0.1691, 0.0149], ["N", 0.8298, 0.4988, 0.0137], ["N", 0.9989, 0.8347, 0.0142], ["N", 0.0003, 0.3359, 0.0148], ["Ga", 0.1668, 0.6673, 0.0577], ["Ga", 0.3326, 0.0006, 0.0581], ["Ga", 0.1665, 0.1659, 0.0573], ["Ga", 0.3343, 0.5005, 0.0577], ["Ga", 0.5001, 0.8336, 0.0579], ["Ga", 0.5001, 0.3336, 0.0571], ["Ga", 0.666, 0.6662, 0.0573], ["Ga", 0.8327, 0.0002, 0.0577], ["Ga", 0.6664, 0.1673, 0.0578], ["Ga", 0.8323, 0.4994, 0.0573], ["Ga", 0.0002, 0.8338, 0.0574], ["Ga", 0.0003, 0.3337, 0.0579], ["N", 0.0, 0.5, 0.0717], ["N", 0.1667, 0.8333, 0.0717], ["N", 0.0, 0.0, 0.0717], ["N", 0.1667, 0.3333, 0.0717], ["N", 0.3333, 0.6667, 0.0717], ["N", 0.3333, 0.1667, 0.0717], ["N", 0.5, 0.5, 0.0717], ["N", 0.6667, 0.8333, 0.0717], ["N", 0.5, 0.0, 0.0717], ["N", 0.6667, 0.3333, 0.0717], ["N", 0.8333, 0.6667, 0.0717], ["N", 0.8333, 0.1667, 0.0717], ["Ga", 0.0, 0.5, 0.1151], ["Ga", 0.1667, 0.8333, 0.1151], ["Ga", 0.0, 0.0, 0.1151], ["Ga", 0.1667, 0.3333, 0.1151], ["Ga", 0.3333, 0.6667, 0.1151], ["Ga", 0.3333, 0.1667, 0.1151], ["Ga", 0.5, 0.5, 0.1151], ["Ga", 0.6667, 0.8333, 0.1151], ["Ga", 0.5, 0.0, 0.1151], ["Ga", 0.6667, 0.3333, 0.1151], ["Ga", 0.8333, 0.6667, 0.1151], ["Ga", 0.8333, 0.1667, 0.1151], ["N", 0.1667, 0.6667, 0.1293], ["N", 0.3333, 1.0, 0.1293], ["N", 0.1667, 0.1667, 0.1293], ["N", 0.3333, 0.5, 0.1293], ["N", 0.5, 0.8333, 0.1293], ["N", 0.5, 0.3333, 0.1293], ["N", 0.6667, 0.6667, 0.1293], ["N", 0.8333, 1.0, 0.1293], ["N", 0.6667, 0.1667, 0.1293], ["N", 0.8333, 0.5, 0.1293], ["N", 0.0, 0.8333, 0.1293], ["N", 1.0, 0.3333, 0.1293], ["Ga", 0.1667, 0.6667, 0.1726], ["Ga", 0.3333, 1.0, 0.1726], ["Ga", 0.1667, 0.1667, 0.1726], ["Ga", 0.3333, 0.5, 0.1726], ["Ga", 0.5, 0.8333, 0.1726], ["Ga", 0.5, 0.3333, 0.1726], ["Ga", 0.6667, 0.6667, 0.1726], ["Ga", 0.8333, 1.0, 0.1726], ["Ga", 0.6667, 0.1667, 0.1726], ["Ga", 0.8333, 0.5, 0.1726], ["Ga", 0.0, 0.8333, 0.1726], ["Ga", 1.0, 0.3333, 0.1726], ["N", 0.0, 0.5, 0.1868], ["N", 0.1667, 0.8333, 0.1868], ["N", 0.0, 0.0, 0.1868], ["N", 0.1667, 0.3333, 0.1868], ["N", 0.3333, 0.6667, 0.1868], ["N", 0.3333, 0.1667, 0.1868], ["N", 0.5, 0.5, 0.1868], ["N", 0.6667, 0.8333, 0.1868], ["N", 0.5, 0.0, 0.1868], ["N", 0.6667, 0.3333, 0.1868], ["N", 0.8333, 0.6667, 0.1868], ["N", 0.8333, 0.1667, 0.1868], ["Ga", 0.0, 0.5, 0.2302], ["Ga", 0.1667, 0.8333, 0.2302], ["Ga", 0.0, 0.0, 0.2302], ["Ga", 0.1667, 0.3333, 0.2302], ["Ga", 0.3333, 0.6667, 0.2302], ["Ga", 0.3333, 0.1667, 0.2302], ["Ga", 0.5, 0.5, 0.2302], ["Ga", 0.6667, 0.8333, 0.2302], ["Ga", 0.5, 0.0, 0.2302], ["Ga", 0.6667, 0.3333, 0.2302], ["Ga", 0.8333, 0.6667, 0.2302], ["Ga", 0.8333, 0.1667, 0.2302], ["N", 0.1667, 0.6667, 0.2444], ["N", 0.3333, 1.0, 0.2444], ["N", 0.1667, 0.1667, 0.2444], ["N", 0.3333, 0.5, 0.2444], ["N", 0.5, 0.8333, 0.2444], ["N", 0.5, 0.3333, 0.2444], ["N", 0.6667, 0.6667, 0.2444], ["N", 0.8333, 1.0, 0.2444], ["N", 0.6667, 0.1667, 0.2444], ["N", 0.8333, 0.5, 0.2444], ["N", 0.0, 0.8333, 0.2444], ["N", 1.0, 0.3333, 0.2444], ["H", 0.3333, 1.0, 0.267], ["H", 0.1667, 0.1667, 0.267], ["H", 0.3333, 0.5, 0.267], ["H", 0.5, 0.8333, 0.267], ["H", 0.6667, 0.6667, 0.267], ["H", 0.6667, 0.1667, 0.267], ["H", 0.8333, 0.5, 0.267], ["H", 0.0, 0.8333, 0.267], ["H", 1.0, 0.3333, 0.267], ["Ti", 0.8275, 0.813, 0.6769], ["N", 0.8426, 0.649, 0.8442], ["O", 0.1735, 0.6664, 0.9168], ["O", 0.815, 0.7829, 0.7163], ["Ti", 0.5341, 0.8591, 0.6899], ["O", 0.8783, 0.9687, 0.7629], ["O", 0.6689, 0.6559, 0.762], ["O", 0.8376, 0.1958, 0.9607], ["O", 0.3266, 0.6682, 0.9604], ["O", 0.9765, 0.7476, 0.7604], ["O", 0.1803, 0.4488, 0.8564], ["Hf", 0.5069, 0.3402, 0.684], ["N", 0.0967, 0.1552, 0.9143], ["N", 0.3608, 0.1984, 0.9032], ["Ti", 0.0965, 0.2848, 0.8814], ["O", 0.9951, 0.3315, 0.9151], ["Hf", 0.6539, 0.2893, 0.7386], ["O", 0.1924, 0.3356, 0.6607], ["Hf", 0.3339, 0.9803, 0.6906], ["O", 0.9634, 0.2928, 0.7502], ["O", 0.3655, 0.674, 0.662], ["O", 0.2063, 0.4978, 0.7177], ["O", 0.3506, 0.6809, 0.8314], ["Hf", 0.544, 0.8423, 0.819], ["O", 0.6907, 0.6825, 0.8975], ["Hf", 0.6623, 0.6676, 0.9404], ["O", 0.4901, 0.4924, 0.6612], ["O", 0.5878, 0.1196, 0.7648], ["O", 0.1726, 0.1813, 0.7579], ["O", 0.6585, 0.3106, 0.9573], ["Hf", 0.5413, 0.2152, 0.804], ["O", 0.5677, 0.6886, 0.8414], ["Hf", 0.8161, 0.4918, 0.8126], ["O", 0.3503, 0.1657, 0.8187], ["Ti", 0.9649, 0.6428, 0.8692], ["Hf", 0.7582, 0.7638, 0.858], ["O", 0.1834, 0.3495, 0.9614], ["O", 0.1941, 0.0332, 0.7132], ["N", 0.4759, 0.1791, 0.7121], ["Hf", 0.1414, 0.5722, 0.8298], ["O", 0.6705, 0.82, 0.6618], ["N", 0.3351, 0.3329, 0.7118], ["O", 0.4941, 0.2912, 0.764], ["Hf", 0.9012, 0.0934, 0.9339], ["O", 0.6207, 0.4141, 0.8125], ["O", 0.8418, 0.1619, 0.6621], ["Ti", 0.9227, 0.3074, 0.7894], ["N", 0.0613, 0.9642, 0.8081], ["O", 0.2635, 0.4659, 0.7697], ["N", 0.6965, 0.9796, 0.7114], ["Hf", 0.1471, 0.1465, 0.6834], ["O", 0.7314, 0.9807, 0.9101], ["Hf", 0.0104, 0.691, 0.9359], ["O", 0.5068, 0.4998, 0.9577], ["O", 0.9154, 0.1908, 0.8641], ["Ti", 0.2806, 0.277, 0.9294], ["O", 0.5572, 0.2203, 0.8532], ["Ti", 0.3428, 0.202, 0.739], ["Ti", 0.0214, 0.6103, 0.7552], ["Hf", 0.3918, 0.5594, 0.8663], ["O", 0.6051, 0.9892, 0.856], ["O", 0.9446, 0.4794, 0.8518], ["O", 0.4908, 0.687, 0.7139], ["O", 0.881, 0.526, 0.9072], ["Ti", 0.3216, 0.8247, 0.9404], ["O", 0.2227, 0.7199, 0.7602], ["Hf", 0.9704, 0.063, 0.8295], ["O", 0.8355, 0.6581, 0.6621], ["O", 0.2732, 0.9923, 0.7676], ["N", 0.0187, 0.5068, 0.7929], ["N", 0.4231, 0.9557, 0.9095], ["Hf", 0.732, 0.1983, 0.8587], ["O", 0.3375, 0.1655, 0.6612], ["Hf", 0.8299, 0.3526, 0.9319], ["O", 0.796, 0.3053, 0.7068], ["Ti", 0.147, 0.3288, 0.7433], ["O", 0.8334, 0.6692, 0.9588], ["O", 0.3505, 0.1859, 0.9592], ["O", 0.195, 0.8572, 0.6624], ["O", 0.4586, 0.7247, 0.8954], ["O", 0.0162, 0.2393, 0.8073], ["Hf", 0.1844, 0.4979, 0.9343], ["O", 0.6725, 0.4682, 0.7124], ["Hf", 0.3363, 0.5073, 0.6852], ["O", 0.3976, 0.8698, 0.7155], ["Hf", 0.4856, 0.1474, 0.9312], ["N", 0.2816, 0.4293, 0.9062], ["O", 0.9362, 0.9437, 0.8684], ["Hf", 0.3475, 0.6464, 0.7489], ["N", 0.7603, 0.2673, 0.8142], ["Ti", 0.7772, 0.6122, 0.7422], ["O", 0.1537, 0.1791, 0.8581], ["O", 0.9762, 0.4898, 0.6603], ["Hf", 0.1238, 0.0127, 0.8889], ["Hf", 0.0586, 0.9658, 0.7646], ["O", 0.4959, 0.9795, 0.6638], ["O", 0.1288, 0.741, 0.8413], ["Hf", 0.6972, 0.8443, 0.7462], ["Ti", 0.4197, 0.9403, 0.7683], ["O", 0.6839, 0.2196, 0.9036], ["O", 0.9944, 0.5078, 0.9597], ["N", 0.4271, 0.954, 0.8083], ["N", 0.5196, 0.8175, 0.772], ["N", 0.8031, 0.4767, 0.7639], ["Ti", 0.8507, 0.4835, 0.6843], ["O", 0.9509, 0.9909, 0.9609], ["O", 0.6741, 0.3618, 0.66], ["N", 0.1781, 0.8408, 0.9585], ["O", 0.0285, 0.8016, 0.8989], ["N", 0.9842, 0.9762, 0.6633], ["Ti", 0.3964, 0.2321, 0.8595], ["Ti", 0.5538, 0.9118, 0.8948], ["O", 0.2604, 0.0085, 0.8619], ["O", 0.6545, 0.8164, 0.9605], ["O", 0.9587, 0.5905, 0.7158], ["O", 0.4712, 0.9986, 0.9625], ["Ti", 0.8461, 0.1638, 0.7007], ["Hf", 0.2348, 0.9497, 0.8202], ["O", 0.7647, 0.9193, 0.8243], ["O", 0.4377, 0.4101, 0.8587], ["O", 0.0263, 0.1894, 0.7087]]}, "definitions": "The barrier for holes is the channel's valence edge less the insulator's, and that for electrons is the insulator's conduction edge less the channel's. By our own rule, the glass's valence edge passes over one filled level for every 20 anions, which in oxides usually puts it 0.2 to 0.7 eV under the highest, and with nitrogen can put it further. Its conduction edge passes over up to as many empty levels that are spread over fewer than ten atoms.", "run_times": ["r²SCAN and HSE06 on the channel's crystal (4 atoms): 11 s on 16 vCPUs (Intel Xeon).", "melt, quench and vibrations of the glass with PET-MAD, 6 runs (104 atoms): 2,170 to 2,314 s each on 4 vCPUs (AMD EPYC).", "r²SCAN relaxation of the glass in the DFT code, 6 runs (104 atoms): 270 to 651 s each on 16 vCPUs (AMD EPYC, Intel Xeon).", "levels of the glass in the DFT code, once with HSE06 and twice with dielectric-dependent PBE0, 6 runs (104 atoms): 491 to 787 s each on 16 vCPUs (AMD EPYC).", "melt and quench of the insulator on the channel with PET-MAD, 10 runs (289 atoms): 822 to 1,958 s each on 16 vCPUs (AMD EPYC, Intel Xeon).", "r²SCAN relaxation of the stack in the DFT code, 10 runs (379 atoms): 500 to 854 s each on 16 vCPUs (AMD EPYC, Intel Xeon)."]}